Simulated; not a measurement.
{"formula": "Sr3AsP", "space_group": "C2/c", "property": "Bader charges", "method": {"name": "r²SCAN+rVV10, with Bader's analysis of the density", "program": "our DFT code", "known_error": "In our tests on over 100 crystals, our DFT code's and VASP's mean charges of an element differed by 0.01 e in the median, and by about 0.3 e at most, in perchlorates, where our DFT code's match a calculation with all the electrons."}, "notes": ["A Bader charge is not an oxidation state: in a salt it's usually smaller, and in an alloy it also counts how the atoms share the space.", "Our own script averages the atoms' charges, and gives any maximum of the density on a bond between two like atoms of a non-metal or metalloid to those atoms.", "The remaining notes are on the crystal's structure and ground state.", "The gap in r²SCAN+rVV10 is typically 20 to 30% too narrow, by our tests."], "structure": {"cell": {"a": 15.73, "b": 11.02, "c": 7.953, "beta": 95.75}, "sites": [["Sr", "8f", 0.0847, 0.1326, 0.1087], ["Sr", "8f", 0.1183, 0.4644, 0.9579], ["Sr", "8f", 0.179, 0.1613, 0.6311], ["As", "4e", 0, 0.3564, 0.25], ["As", "4e", 0, 0.8964, 0.25], ["P", "8f", 0.2453, 0.4115, 0.7048]], "relaxed_in": "r²SCAN+rVV10", "starting_structure": "a calculated one from the Alexandria database"}, "values": {"mean_charges_e": {"Sr": 1.39, "As": -2.06, "P": -2.1}, "mean_basin_volumes_Å3": {"Sr": 23.0, "As": 53.0, "P": 49.4}}, "ground_state": {"method": "r²SCAN+rVV10", "program": "our DFT code", "energy_above_hull_meV_per_atom": 100, "magnetic_order": "none"}, "notes_on_the_results": {"notes": ["The remaining notes are on the crystal's structure and ground state.", "Another structure of this formula, one from Alexandria in space group P2_1/c, lies 70 meV per atom below the crystal."]}, "run_times": {"this_property": ["Our DFT code, r²SCAN+rVV10 single point with Bader charges (20 atoms, 60 k-points): 38 s on 16 vCPUs (Intel Xeon)."]}}